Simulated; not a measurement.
{"formula": "C2H8AgClN2O4", "space_group": "P2_1/c", "property": "electric field gradients and quadrupole couplings", "method": {"name": "r²SCAN+rVV10", "program": "dft", "known_error": "In our tests on 74 crystals, 83 quadrupole couplings of various elements lay typically 10% from the measured ones, and within 25% four times in five, though small ones can be far off."}, "notes": ["The gradients are for atoms at rest. Vzz is the tensor's principal value of largest size. A coupling is the size of eQVzz/h, for the isotope's tabulated quadrupole moment Q (Stone, IAEA, INDC(NDS)-0833, 2021). A site's number counts its element's sites in the structure's order.", "Our tests had no ²H, and no ¹⁴N in a molecule. Where water or a CH₃, NH₃ or NH₄ group turns, a measured coupling is an average, and can be far smaller.", "The remaining notes are on the crystal's structure and ground state.", "r²SCAN+rVV10 puts Cu's and Ag's filled d levels too high, so such a compound's gap is typically 0.6 to 1.1 eV too narrow, and can close."], "values": {"sites": {"Ag": {"Vzz_1e21_V_per_m2": -24.1, "asymmetry": 0.26}, "C1": {"Vzz_1e21_V_per_m2": 2.98, "asymmetry": 0.28}, "C2": {"Vzz_1e21_V_per_m2": 2.94, "asymmetry": 0.25}, "O1": {"Vzz_1e21_V_per_m2": 19.6, "asymmetry": 0.05, "isotope": "17O", "quadrupole_coupling_size_MHz": 12.1, "highest_NQR_line_MHz": 3.63}, "O2": {"Vzz_1e21_V_per_m2": 19.8, "asymmetry": 0.0, "isotope": "17O", "quadrupole_coupling_size_MHz": 12.3, "highest_NQR_line_MHz": 3.68}, "O3": {"Vzz_1e21_V_per_m2": 19.4, "asymmetry": 0.03, "isotope": "17O", "quadrupole_coupling_size_MHz": 12.0, "highest_NQR_line_MHz": 3.61}, "O4": {"Vzz_1e21_V_per_m2": 19.6, "asymmetry": 0.03, "isotope": "17O", "quadrupole_coupling_size_MHz": 12.1, "highest_NQR_line_MHz": 3.64}, "N1": {"Vzz_1e21_V_per_m2": -5.64, "asymmetry": 0.36, "isotope": "14N", "quadrupole_coupling_size_MHz": 2.79, "highest_NQR_line_MHz": 2.34}, "N2": {"Vzz_1e21_V_per_m2": -5.49, "asymmetry": 0.4, "isotope": "14N", "quadrupole_coupling_size_MHz": 2.71, "highest_NQR_line_MHz": 2.3}, "H1": {"Vzz_1e21_V_per_m2": 3.39, "asymmetry": 0.12, "isotope": "2H", "quadrupole_coupling_size_MHz": 0.234, "highest_NQR_line_MHz": 0.183}, "H2": {"Vzz_1e21_V_per_m2": 3.22, "asymmetry": 0.12, "isotope": "2H", "quadrupole_coupling_size_MHz": 0.223, "highest_NQR_line_MHz": 0.174}, "H3": {"Vzz_1e21_V_per_m2": 3.34, "asymmetry": 0.11, "isotope": "2H", "quadrupole_coupling_size_MHz": 0.23, "highest_NQR_line_MHz": 0.179}, "H4": {"Vzz_1e21_V_per_m2": 3.47, "asymmetry": 0.09, "isotope": "2H", "quadrupole_coupling_size_MHz": 0.24, "highest_NQR_line_MHz": 0.185}, "H5": {"Vzz_1e21_V_per_m2": 2.68, "asymmetry": 0.05, "isotope": "2H", "quadrupole_coupling_size_MHz": 0.185, "highest_NQR_line_MHz": 0.141}, "H6": {"Vzz_1e21_V_per_m2": 2.66, "asymmetry": 0.06, "isotope": "2H", "quadrupole_coupling_size_MHz": 0.183, "highest_NQR_line_MHz": 0.14}, "H7": {"Vzz_1e21_V_per_m2": 2.77, "asymmetry": 0.06, "isotope": "2H", "quadrupole_coupling_size_MHz": 0.191, "highest_NQR_line_MHz": 0.146}, "H8": {"Vzz_1e21_V_per_m2": 2.76, "asymmetry": 0.06, "isotope": "2H", "quadrupole_coupling_size_MHz": 0.19, "highest_NQR_line_MHz": 0.146}, "Cl": {"Vzz_1e21_V_per_m2": 0.51, "asymmetry": 0.74, "Vzz_axis": "at 85° to its shortest bond (to O)", "isotope": "35Cl", "quadrupole_coupling_size_MHz": 0.999, "highest_NQR_line_MHz": 0.543}}}, "structure": {"cell": {"a": 8.41, "b": 9.639, "c": 9.71, "beta": 124.12}, "sites": [["Ag", "4e", 0.1829, 0.0846, 0.1202], ["C", "4e", 0.3488, 0.1659, 0.9166], ["C", "4e", 0.3647, 0.1874, 0.477], ["O", "4e", 0.0525, 0.6518, 0.9652], ["O", "4e", 0.1836, 0.7048, 0.2481], ["O", "4e", 0.3004, 0.6804, 0.6065], ["O", "4e", 0.3696, 0.5813, 0.1742], ["N", "4e", 0.1852, 0.0903, 0.8996], ["N", "4e", 0.2037, 0.0992, 0.3512], ["H", "4e", 0.06, 0.1295, 0.801], ["H", "4e", 0.078, 0.1367, 0.3296], ["H", "4e", 0.1907, 0.5102, 0.3696], ["H", "4e", 0.219, 0.0043, 0.4033], ["H", "4e", 0.336, 0.1652, 0.798], ["H", "4e", 0.371, 0.1875, 0.5928], ["H", "4e", 0.4801, 0.1113, 0.0077], ["H", "4e", 0.4983, 0.1428, 0.5037], ["Cl", "4e", 0.2271, 0.6897, 0.1226]], "relaxed_in": "r²SCAN+rVV10", "starting_structure": "a measured one from the Crystallography Open Database"}, "ground_state": {"method": "r²SCAN+rVV10", "program": "dft", "energy_above_hull_meV_per_atom": 617, "magnetic_order": "none"}, "notes_on_the_results": {"notes": ["By Löwdin's projections, Cl's p orbital along the axis of Vzz holds 1.01 electrons, and the two across it 1.01 each on average. These counts move charge from anions to cations, so they compare only between sites with like neighbours, and to about 0.03 electron. In our tests an imbalance of under 0.2 electron followed the gradient poorly.", "The remaining notes are on the crystal's structure and ground state.", "Its volume ends 7% smaller than in the measured structure from which it began. The calculation leaves out thermal and zero-point expansion."]}, "run_times": {"this_property": ["r²SCAN+rVV10 single point with electric field gradients (72 atoms, 60 k-points): 30 s on 16 vCPUs (AMD EPYC).", "r²SCAN+rVV10 single point (72 atoms, 60 k-points): 45 s on 16 vCPUs (AMD EPYC).", "Together these used 20 vCPU-minutes."]}}